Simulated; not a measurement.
{"formula": "C4H12I4PtS2", "space_group": "P2_1/c", "property": "relaxed structure and formation energy", "method": {"name": "r²SCAN+rVV10", "program": "dft", "known_error": "On molecular and organic crystals with hydrogen in our tests, none with a Hubbard U, it put 14 formation energies 0.1 eV per atom below their measured enthalpies, and made volumes 5% too small, on average. Its competing phases and elements may have used any of our builds. Put on one zero, their energies agreed within 0.13 meV per atom in nine of ten, but about one magnetic run in fifty ended in another state."}, "notes": ["The values with spin–orbit coupling rest on a further run, with no atom moved. All the others leave it out.", "The hull is built from a list of measured and predicted phases of these elements, in the same method. Most of those were relaxed by a learned potential and then loosely by DFT, which in a few left the potential's cell as it was.", "In our tests the cohesive energies of 22 transition metals missed by 0.4 eV per atom on average, and a compound carries its elements' errors in proportion.", "The formation energy leaves out zero-point energy, which matters with so much hydrogen.", "The cohesive energy is relative to free atoms, and not to free molecules.", "The groups are judged by their atoms' distances, and leave out bonds to metals.", "A label such as C1 counts that element's sites, in the structure's order.", "Our list of phases has no other structure of this formula, so none was compared."], "caution": "Some of these results are doubtful; see the notes after them.", "structure": {"cell": {"a": 7.5, "b": 7.318, "c": 13.433, "beta": 110.04}, "sites": [["Pt", "2a", 0, 0, 0], ["C", "4e", 0.2775, 0.2251, 0.4052], ["C", "4e", 0.2765, 0.1156, 0.5957], ["H", "4e", 0.202, 0.2758, 0.3258], ["H", "4e", 0.2058, 0.1068, 0.654], ["H", "4e", 0.3276, 0.0865, 0.4002], ["H", "4e", 0.3116, -0.0218, 0.5765], ["H", "4e", 0.3941, 0.1847, 0.9478], ["H", "4e", 0.4018, 0.2023, 0.6233], ["S", "4e", 0.1115, 0.2048, 0.4742], ["I", "4e", 0.1529, 0.6829, 0.3714], ["I", "4e", 0.3091, 0.5819, 0.6673]], "relaxed_in": "r²SCAN+rVV10", "before_relaxation": {"source": "a measured one from the Crystallography Open Database", "space_group": "P2_1/c", "cell": {"a": 7.564, "b": 7.498, "c": 13.898, "beta": 110.1}, "sites": [["Pt", "2a", 0, 0, 0], ["C", "4e", 0.2609, 0.2192, 0.4028], ["C", "4e", 0.2821, 0.1297, 0.5961], ["H", "4e", 0.1862, 0.2466, 0.3331], ["H", "4e", 0.2257, 0.1217, 0.6482], ["H", "4e", 0.3218, 0.1061, 0.4052], ["H", "4e", 0.3256, 0.014, 0.5848], ["H", "4e", 0.3542, 0.1898, 0.9292], ["H", "4e", 0.3864, 0.2109, 0.6177], ["S", "4e", 0.1109, 0.2089, 0.4794], ["I", "4e", 0.1568, 0.6737, 0.3785], ["I", "4e", 0.2996, 0.5888, 0.6645]]}}, "values": {"formation_energy_eV_per_atom": -0.213, "energy_above_hull_meV_per_atom": 13, "cohesive_energy_eV_per_atom": 3.56, "band_gap_eV": 1.27, "gap_is_direct": false, "least_direct_gap_eV": 1.33, "density_g_per_cm3": 3.97, "volume_Å3_per_atom": 15.06, "magnetic_order": "none", "formation_energy_with_spin_orbit_eV_per_atom": -0.209, "band_gap_with_spin_orbit_eV": 1.18, "least_direct_gap_with_spin_orbit_eV": 1.24, "covalent_groups_of_non_metals_per_formula_unit": {"C2H6S": 2}, "dimensions_of_bonding": 0, "is_polar": false, "nearest_neighbours_Å": {"C–H": 1.09, "C–S": 1.8, "Pt–S": 2.38, "Pt–I": 2.69}, "neighbours": {"Pt": "2 S at 2.38 Å (180° apart) and 4 I (2 at 2.69 and 2 at 2.73 Å) [PtS₂I₄ octahedron, angles 84 to 96°]", "C1 and C2": "3 H at 1.09 Å and 1 S at 1.80 Å", "H1, H2, H3, H4, H5 and H6": "1 C at 1.09 Å", "S": "2 C at 1.80 Å (97° apart) and 1 Pt at 2.38 Å", "I1 and I2": "1 Pt at 2.69 to 2.73 Å"}, "lowest_mixture_of_other_formulas": [{"formula": "CH4", "space_group": "I-43m", "share_of_atoms": 0.652, "formation_energy_eV_per_atom": -0.258, "structure_is_from": "the Materials Project"}, {"formula": "I2", "share_of_atoms": 0.174}, {"formula": "PtS2", "space_group": "P-3m1", "share_of_atoms": 0.13, "formation_energy_eV_per_atom": -0.444, "structure_is_from": "the Materials Project"}, {"formula": "C", "share_of_atoms": 0.043}], "energy_above_that_mixture_meV_per_atom": 13}, "measured": ["Measured at an unlisted temperature: a = 7.564 Å, b = 7.498 Å, c = 13.898 Å and β = 110.10° (Acta Crystallographica C, 2007; COD 2016415). The relaxed volume is 6.4% smaller. In the measured cell, the relaxed fractional coordinates put every atom but H within 0.13 Å of its measured place, and every H within 0.33 Å. A measured place of H is often rough, above all where it was found with X-rays, which hardly see H and put it too near the atom that it is bonded to.", "Measured: volume 16.09 Å³/atom (293 K, diffraction)."], "notes_on_the_results": {"notes": ["DFT reaches this structure both by itself and after a learned potential has taken the relaxation's first steps. No distortion of lower symmetry was looked for, except any that an order of spins or orbitals brings, so the crystal may be unstable against one.", "Its volume ends 6% smaller than in the measured structure from which it began. The calculation leaves out thermal and zero-point expansion.", "The strongest bonds, judged by their lengths, form separate PtC₄H₁₂S₂I₄ groups, and the shortest contact between those is H–H at 2.47 Å. Between atoms other than H it is C–S at 3.60 Å.", "The formation energy is relative to fcc Pt, graphite, H₂ molecules, orthorhombic S₈ and solid I₂.", "No moments survive from a start with parallel spins.", "The band gap is indirect, from the zone-boundary point k = (0, 0.5, 0) to the zone-boundary point k = (0.5, 0, 0). The least direct gap lies at the zone-boundary point k = (0.5, 0, 0). Here k is in the reciprocal axes of the conventional cell.", "In our tests on crystals of molecules, so narrow a gap in r²SCAN+rVV10 was typically 25 to 40% narrower than HSE06's."]}, "run_times": {"relaxation_and_ground_state": ["The learned potential PET-MAD, first guess at the structure, which DFT may not use (46 atoms): 19 s on 4 vCPUs (Intel Xeon).", "r²SCAN+rVV10 single point, 3 runs (46 atoms, 12 k-points): from 4 s to 19 s (spin-polarised) on 16 vCPUs, summing to 32 s.", "r²SCAN+rVV10 relaxation, 4 runs (46 atoms): from 12 s (60 k-points, 2 steps) to 51 s (12 k-points, 11 steps) on 16 vCPUs, summing to 1.9 min.", "r²SCAN+rVV10 single point with band energies, 3 runs (46 atoms, 18 k-points): from 7 s (bands at 10 k-points) to 57 s (bands at 68 k-points) on 16 vCPUs, summing to 94 s.", "r²SCAN+rVV10+SOC single point with band energies (46 atoms, 12 k-points, bands at 14 k-points): 38 s on 16 vCPUs (Intel Xeon).", "Together these used 75 vCPU-minutes."]}}